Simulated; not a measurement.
{"formula": "Y2TeO6", "space_group": "P2_12_12_1", "property": "relaxed structure and formation energy", "method": {"name": "r²SCAN", "program": "dft", "known_error": "On oxides and halides in our tests, it missed measured formation enthalpies by 0.07 eV per atom and volumes by 1% on average. Its competing phases and elements may have used any of our builds. Put on one zero, their energies agreed within 0.13 meV per atom in nine of ten, but about one magnetic run in fifty ended in another state."}, "notes": ["A learned potential took the relaxation's first steps, and DFT finished it. No distortion of lower symmetry was looked for, except any that an order of spins or orbitals brings, so the crystal may be unstable against one.", "The values with spin–orbit coupling rest on a further run, with no atom moved. All the others leave it out.", "The hull is built from a list of measured and predicted phases of these elements, in the same method. Most of those were relaxed by a learned potential and then loosely by DFT, which in a few left the potential's cell as it was.", "In our tests the cohesive energies of 22 transition metals missed by 0.4 eV per atom on average, and a compound carries its elements' errors in proportion.", "A label such as Y1 counts that element's sites, in the structure's order.", "The formation energy is relative to hcp Y (ferromagnetic in r²SCAN, unlike the real metal; the moments lower that metal by about 40 meV per Y atom), trigonal Te and O₂ molecules.", "The gap in r²SCAN is typically 20 to 30% too narrow, by our tests."], "structure": {"cell": {"a": 5.264, "b": 9.074, "c": 9.944}, "sites": [["Y", "4a", 0.02, 0.1037, 0.4619], ["Y", "4a", 0.0381, 0.2173, 0.8649], ["Te", "4a", 0.0386, 0.4949, 0.352], ["O", "4a", 0.0858, 0.8452, 0.0289], ["O", "4a", 0.1676, 0.9482, 0.2985], ["O", "4a", 0.1824, 0.6402, 0.8214], ["O", "4a", 0.1874, 0.6402, 0.2386], ["O", "4a", 0.2321, 0.1139, 0.0701], ["O", "4a", 0.2428, 0.5853, 0.4944]], "relaxed_in": "r²SCAN", "before_relaxation": {"source": "a measured one from the Crystallography Open Database", "space_group": "P2_12_12_1", "cell": {"a": 5.246, "b": 9.036, "c": 9.931}, "sites": [["Y", "4a", 0.0201, 0.1039, 0.4612], ["Y", "4a", 0.0364, 0.2174, 0.8641], ["Te", "4a", 0.0383, 0.4949, 0.3524], ["O", "4a", 0.0869, 0.8457, 0.0287], ["O", "4a", 0.1677, 0.9482, 0.2982], ["O", "4a", 0.1842, 0.6398, 0.8216], ["O", "4a", 0.1892, 0.64, 0.239], ["O", "4a", 0.2317, 0.1135, 0.0697], ["O", "4a", 0.2414, 0.5853, 0.495]]}}, "values": {"formation_energy_eV_per_atom": -2.789, "energy_above_hull_meV_per_atom": 0, "cohesive_energy_eV_per_atom": 5.85, "band_gap_eV": 4.12, "gap_is_direct": false, "least_direct_gap_eV": 4.16, "density_g_per_cm3": 5.61, "volume_Å3_per_atom": 13.19, "magnetic_order": "none", "formation_energy_with_spin_orbit_eV_per_atom": -2.781, "band_gap_with_spin_orbit_eV": 4.13, "least_direct_gap_with_spin_orbit_eV": 4.17, "dimensions_of_bonding": 3, "is_polar": false, "nearest_neighbours_Å": {"Te–O": 1.9, "Y–O": 2.23}, "neighbours": {"Y1 and Y2": "7 O at 2.23 to 2.60 Å [more O from 3.13 Å]", "Te": "6 O at 1.90 to 1.96 Å [TeO₆ octahedron, angles 83 to 100°]", "O1, O2, O3 and O4": "1 Te at 1.90 to 1.94 Å and 2 Y at 2.23 to 2.43 Å", "O5 and O6": "1 Te at 1.95 to 1.96 Å and 3 Y at 2.29 to 2.60 Å"}, "shortest_distances_of_other_pairs_Å": {"Y–Y": 3.81}, "lowest_mixture_of_other_formulas": [{"formula": "Y6TeO12", "space_group": "R-3", "share_of_atoms": 0.704, "formation_energy_eV_per_atom": -3.401, "structure_is_from": "the Materials Project"}, {"formula": "TeO3", "space_group": "R-3c", "share_of_atoms": 0.296, "formation_energy_eV_per_atom": -0.932, "structure_is_from": "the Materials Project"}], "energy_above_that_mixture_meV_per_atom": -120}, "measured": ["Measured at an unlisted temperature: a = 5.246 Å, b = 9.036 Å and c = 9.931 Å (Höss and Schleid, Acta Crystallographica E, 2007; COD 2213598). The relaxed volume is 0.9% larger. In the measured cell, the relaxed fractional coordinates put every atom within 0.02 Å of its measured place.", "Measured: volume 13.08 Å³/atom (293 K, diffraction)."], "notes_on_the_results": {"notes": ["Through its 7 O, Y1 shares edges with 2 Y and 3 Te, and corners with 5 Y and 1 Te. Through its 7 O, Y2 shares edges with 4 Y and 2 Te, and corners with 3 Y and 3 Te. Through its 6 O, Te shares edges with 5 Y, and corners with 4 Y.", "Learned potentials relaxed some other structures of this formula and put them higher, and DFT didn't calculate them, so one may still be lower. The nearest are in space groups P321 and P2/c, and are estimated to lie about 10 and 30 meV per atom higher.", "The relaxed crystal is itself among the listed phases, one from the Materials Project, and the Materials Project or the COD lists a sample in its space group.", "No moments survive from a start with parallel spins.", "The band gap is indirect, from the zone-boundary point k = (0, 0, 0.5) to Γ. The least direct gap lies at Γ. Here k is in the reciprocal axes of the conventional cell."]}, "run_times": {"relaxation_and_ground_state": ["The learned potential PET-MAD, first guess at the structure, which DFT may not use (36 atoms): 15 s on 4 vCPUs (AMD EPYC).", "r²SCAN single point, 2 runs (36 atoms): 21 s (24 k-points, spin-polarised) and 24 s (90 k-points) on 16 vCPUs (AMD EPYC).", "r²SCAN single point (36 atoms, 16 k-points): 22 s on 4 vCPUs (AMD EPYC).", "r²SCAN relaxation (36 atoms, 24 k-points, 5 steps): 18 s on 16 vCPUs (AMD EPYC).", "r²SCAN single point with band energies, 2 runs (36 atoms, 24 k-points): 21 s (bands at 22 k-points) and 31 s (bands at 59 k-points) on 16 vCPUs (AMD EPYC).", "r²SCAN+SOC single point with band energies (36 atoms, 16 k-points, bands at 14 k-points): 42 s on 16 vCPUs (AMD EPYC).", "Together these used 44 vCPU-minutes."]}}